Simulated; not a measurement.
{"formula": "FeV3O8", "space_group": "P-1", "property": "electric field gradients and quadrupole couplings", "method": {"name": "r²SCAN+U (U = 2.5 eV on Fe and 1 eV on V)", "program": "dft", "known_error": "In our tests on 74 crystals, none a known magnet or with a U, 83 quadrupole couplings lay typically 10% from the measured ones, but small ones can be far off, and in four salts with nearly degenerate d orbitals Fe's Mössbauer splittings were mostly 1.6 to 3 times too large."}, "notes": ["The gradients are for atoms at rest. Vzz is the tensor's principal value of largest size. A coupling is the size of eQVzz/h, for the isotope's tabulated quadrupole moment Q (Stone, IAEA, INDC(NDS)-0833, 2021). A site's number counts its element's sites in the structure's order.", "The gradients are those of the magnetic state, whose order, uneven filling of the orbitals or slight distortion can give a site a gradient or an asymmetry that the structure's symmetry forbids. Where it makes a site's atoms differ, the largest is given. An NQR line leaves out the hyperfine field of that order, which would split it.", "The remaining notes are on the crystal's structure and ground state.", "In our tests on oxides, the gap in r²SCAN with a U missed measured ones by 0.5 eV on average, and was about as often too wide as too narrow.", "r²SCAN+U can choose the wrong magnetic order, or give one to a crystal that really has none."], "caution": "Some of these results are doubtful; see the notes after them.", "structure": {"cell": {"a": 6.271, "b": 7.445, "c": 7.462, "alpha": 60.14, "beta": 67.25, "gamma": 84.9}, "sites": [["Fe", "2i", 0.0911, 0.2969, 0.0067], ["V", "2i", 0.0892, 0.7913, 0.4923], ["V", "2i", 0.3069, 0.0603, 0.6674], ["V", "2i", 0.3056, 0.5563, 0.154], ["O", "2i", 0.0077, 0.052, 0.3039], ["O", "2i", 0.0066, 0.5549, 0.7954], ["O", "2i", 0.2175, 0.6868, 0.3252], ["O", "2i", 0.2339, 0.2789, 0.4222], ["O", "2i", 0.2374, 0.1837, 0.8116], ["O", "2i", 0.2441, 0.7926, 0.9093], ["O", "2i", 0.3956, 0.408, 0.9554], ["O", "2i", 0.3948, 0.8999, 0.4539]], "relaxed_in": "r²SCAN+U (U = 2.5 eV on Fe and 1 eV on V)", "starting_structure": "a calculated one from the Alexandria database"}, "values": {"sites": {"Fe": {"Vzz_1e21_V_per_m2": -2.6, "asymmetry": 0.75}, "V1": {"Vzz_1e21_V_per_m2": 7.09, "asymmetry": 0.46, "Vzz_axis": "towards a neighbouring O", "isotope": "51V", "quadrupole_coupling_size_MHz": 8.91, "highest_NQR_line_MHz": 1.87}, "V2": {"Vzz_1e21_V_per_m2": 2.68, "asymmetry": 0.41, "Vzz_axis": "at 30° to its shortest bond (to O)", "isotope": "51V", "quadrupole_coupling_size_MHz": 3.37, "highest_NQR_line_MHz": 0.71}, "V3": {"Vzz_1e21_V_per_m2": 3.31, "asymmetry": 0.83, "Vzz_axis": "towards a neighbouring O", "isotope": "51V", "quadrupole_coupling_size_MHz": 4.16, "highest_NQR_line_MHz": 0.826}, "O1": {"Vzz_1e21_V_per_m2": -2.04, "asymmetry": 0.87, "isotope": "17O", "quadrupole_coupling_size_MHz": 1.26, "highest_NQR_line_MHz": 0.341}, "O2": {"Vzz_1e21_V_per_m2": 2.1, "asymmetry": 0.38, "isotope": "17O", "quadrupole_coupling_size_MHz": 1.3, "highest_NQR_line_MHz": 0.38}, "O3": {"Vzz_1e21_V_per_m2": 2.3, "asymmetry": 0.04, "isotope": "17O", "quadrupole_coupling_size_MHz": 1.42, "highest_NQR_line_MHz": 0.427}, "O4": {"Vzz_1e21_V_per_m2": -4.45, "asymmetry": 0.92, "isotope": "17O", "quadrupole_coupling_size_MHz": 2.75, "highest_NQR_line_MHz": 0.738}, "O5": {"Vzz_1e21_V_per_m2": 3.02, "asymmetry": 0.25, "isotope": "17O", "quadrupole_coupling_size_MHz": 1.87, "highest_NQR_line_MHz": 0.553}, "O6": {"Vzz_1e21_V_per_m2": 5.18, "asymmetry": 0.94, "isotope": "17O", "quadrupole_coupling_size_MHz": 3.21, "highest_NQR_line_MHz": 0.857}, "O7": {"Vzz_1e21_V_per_m2": 3.07, "asymmetry": 0.1, "isotope": "17O", "quadrupole_coupling_size_MHz": 1.9, "highest_NQR_line_MHz": 0.569}, "O8": {"Vzz_1e21_V_per_m2": -3.09, "asymmetry": 0.74, "isotope": "17O", "quadrupole_coupling_size_MHz": 1.91, "highest_NQR_line_MHz": 0.529}}}, "ground_state": {"method": "r²SCAN+U", "program": "dft", "energy_above_hull_meV_per_atom": 18, "magnetic_order": "antiferromagnetic"}, "notes_on_the_results": {"notes": ["By Löwdin's projections, V1's d orbitals hold 3.19 electrons, and dxy + dx²−y² − (dxz + dyz)/2 − dz² is +0.46, with z along the axis of Vzz; V2's d orbitals hold 3.17 electrons, and dxy + dx²−y² − (dxz + dyz)/2 − dz² is +0.04, with z along the axis of Vzz; V3's d orbitals hold 3.15 electrons, and dxy + dx²−y² − (dxz + dyz)/2 − dz² is +0.44, with z along the axis of Vzz. These counts move charge from anions to cations, so they compare only between sites with like neighbours, and to about 0.03 electron. A positive imbalance makes Vzz more positive, but uneven p orbitals, which aren't counted, often outweigh it.", "Where the asymmetry is near 1, Vzz's sign and axis say little.", "The remaining notes are on the crystal's structure and ground state.", "The electrons with a U may settle in several states, and this is the lowest that a search found in this cell."]}, "run_times": {"this_property": ["r²SCAN+U single point with electric field gradients (48 atoms, 75 k-points, spin-polarised): 2.4 min on 16 vCPUs (AMD EPYC).", "r²SCAN+U single point (48 atoms, 75 k-points, spin-polarised): 2.8 min on 16 vCPUs (AMD EPYC).", "Together these used 83 vCPU-minutes."]}}